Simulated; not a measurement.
{"formula": "CsCdPdBr6", "space_group": "C2", "property": "refractive index and optical absorption", "method": {"name": "r²SCAN+rVV10 by independent particles, moved to HSE06's gap, without excitons, local fields, phonons or spin–orbit coupling", "program": "dft", "known_error": "We have no test on magnets, and in our tests on 54 other crystals with direct gaps over 1.2 eV, it missed the refractive index measured below the gap by 3% on average."}, "notes": ["The onsets share the error of HSE06's gap. In our one test on a magnet of a 4d or 5d metal HSE06's gap was about 2 eV wider than the measured one, and in 44 magnetic insulators of 3d metals it missed by 0.7 eV on average.", "Coordinates of k are in the reciprocal axes of the conventional cell.", "The remaining notes are on the crystal's structure and ground state.", "Without a U, the gap in r²SCAN+rVV10 of a compound with moments on an open d shell can be several times too narrow.", "r²SCAN+rVV10 can choose the wrong magnetic order, or give one to a crystal that really has none."], "caution": "Some of these results are doubtful; see the notes after them.", "values": {"refractive_index_at_long_wavelengths": 2.02, "electronic_permittivity": 4.09, "refractive_index_at_589_nm": 2.24, "refractive_index_at_589_nm_by_polarisation": {"at 3° from c": 2.18, "nearly perpendicular to the bc plane": 2.24, "along b": 2.29}, "birefringence_at_long_wavelengths": 0.102, "birefringence_at_589_nm": 0.118, "abbe_number": null, "onset_of_direct_absorption_at_1_per_μm_eV": 1.65, "onset_above_band_gap_eV": 0.09, "onset_of_direct_absorption_at_10_per_μm_eV": 2.53, "direct_absorption_at_589_nm_per_μm": 0, "efficiency_of_an_ideal_solar_cell_0.5_μm_thick_by_direct_absorption_percent": 13.9}, "structure": {"cell": {"a": 7.046, "b": 11.441, "c": 8.139, "beta": 93.3}, "sites": [["Cs", "2a", 0, 0, 0], ["Cd", "2b", 0, 0.6702, 0.5], ["Pd", "2b", 0, 0.3215, 0.5], ["Br", "4c", 0.1466, 0.4768, 0.6769], ["Br", "4c", 0.171, 0.1722, 0.6757], ["Br", "4c", 0.2062, 0.8104, 0.7069]], "relaxed_in": "r²SCAN+rVV10", "starting_structure": "a calculated one from the Alexandria database"}, "ground_state": {"method": "r²SCAN+rVV10", "program": "dft", "energy_above_hull_meV_per_atom": 95, "magnetic_order": "ferromagnetic", "kind_of_order_is_decided_in_this_method": false}, "notes_on_the_results": {"notes": ["Every transition is moved up by 0.88 eV, which makes the least direct gap 1.60 eV, as in HSE06. The band gap in HSE06 is 1.57 eV, and without phonons nothing is absorbed between the two.", "The transition across r²SCAN+rVV10's least direct gap, at a point near k = (0, 0.54, 0.5), is weak: its Kane energy 2|p|²/m is 0.02 eV, as a mean over polarisations. The first transition at that point whose mean Kane energy is 1 eV or more lies 2.93 eV higher.", "Some polarisation reaches 1 per μm at 1.61 eV, and at 1.69 eV all of them do, a spread of 0.08 eV. The first polarisation lies at 15° from a and the last perpendicular to the ab plane, 74° apart.", "Up to 9 eV, the mean ε₂, smoothed by 0.1 eV, has 6 peaks, of which the lowest in energy and the most prominent are 0.37 at 1.7 eV, 3.2 at 3.1 eV, 3.9 at 4.6 eV and 3.1 at 6.9 eV.", "The mean index rises by 0.7168 from 656 to 486 nm, for an Abbe number of 1.7, which doesn't count, since the crystal absorbs at or near those wavelengths.", "Sunlight (AM1.5G) offers 26.7 mA/cm² above the band gap of 1.57 eV, of which a film 500 nm thick on a mirror, with no reflection at its front, absorbs 12.1. With only the radiative loss of a perfect absorber with that gap, a film's efficiency would be 13.9%. That is as uncertain as the absorption near the edge.", "The shift exceeds the gap that it corrects, so the strength of the absorption near the edge is uncertain. Where that absorption is strong, the index is uncertain too, even at long wavelengths. In a magnet one shift for all transitions is crude, and those within an ion's own shell, which colour many such crystals, are missing.", "The remaining notes are on the crystal's structure and ground state.", "The magnetic order is undecided, since the lowest states are too close to rank with confidence.", "The gap depends on the order: in r²SCAN+rVV10 and on the same k-points, another state, with opposed spins and no net moment, has a gap that is 0.06 eV wider."]}, "run_times": {"this_property": ["HSE06 single point with band energies (9 atoms, 3×3×3 k-mesh, bands at 9 k-points, spin-polarised): 51 s on 16 vCPUs (Intel Xeon).", "r²SCAN+rVV10 single point with independent-particle optics (9 atoms, 128 k-points, 64-point k-mesh for the optics, 106 bands, k·p interpolation between the k-points, spin-polarised): 1.7 min on 16 vCPUs (Intel Xeon).", "r²SCAN+rVV10 single point with independent-particle optics (9 atoms, 128 k-points, 1 k-point for the optics, 21 empty bands, spin-polarised): 76 s on 16 vCPUs (Intel Xeon).", "Together these used 61 vCPU-minutes."]}}